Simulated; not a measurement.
{"step": "O2* → 2 O*", "covered_by": "acac*, 3 in the cell, or 1.9 a nm²", "abbreviations": {"acac": "acetylacetonate, C5H7O2"}, "face": "Ru(0001)", "about": "Part of a network of reactions for the thermal atomic layer deposition of Ru on itself. The slab was cut from the crystal at rev-vdW-DF2's lattice (a = 2.711, c = 4.276 Å), and is 6.4 Å thick, with its lowest 50% of atoms held. In rev-vdW-DF2's tests of this slab with Cl, CO and an adatom, a finer k-mesh than the energies' moved an energy of adsorption by up to 0.01 eV (0.5%), a wider cell (where the site was the same) by 0.01 eV (0.6%), and more held layers by 0.07 eV (3.3%), where the percentages are of those energies' mean size.", "method": "Plane-wave PAW DFT in our DFT code. rev-vdW-DF2 made the structures and vibrations, from starts that learned potentials proposed, and r²SCAN+rVV10, optB88-vdW and RPBE are single points on those structures. optB88-vdW is close kin to rev-vdW-DF2, so their agreement shows little. RPBE has no dispersion, so it binds large fragments too weakly, to the slab and to each other. A star marks what is adsorbed. Energies are electronic, with no zero-point energy unless they say so. PET-MAD ran with D3 dispersion. The slab is Ru100, with its lowest 50 atoms held, in a cell of 1.59 nm² by 25 Å, with a dipole correction. Its k-mesh is 2×2 shifted for structures and 3×3 shifted for energies, which are extrapolated from a Gaussian smearing of 0.2 eV. Each energy had a search for lower electronic states. rev-vdW-DF2's also tested for a magnet, and the other methods have spin only where it found one. In a bond or a structure the slab's atoms are marked (s) and the layer's (l), and z is from the slab's highest atom under the layer alone. Atoms count as bonded within 1.22 times the sum of their covalent radii plus 0.1 Å, and hollows of different stacking aren't told apart. Wavenumbers are with the slab held still, so by the reduced mass the stretch of a bond to one of its atoms is too low, by up to about half where that atom is much the lighter. The layer is held still too, so the stretch of a heavy atom's bond to one of its light atoms can be several times too low. The layer's copies are spectators, and whatever the equation names is added to them. Every structure has that same count, which stay whole on the slab but are arranged anew, and its energy is taken against the layer alone, as its own search arranged it, which needn't be the lowest way. What is added can squeeze the spectators into the rest of a small cell, which can cost more than on a wide face at this coverage. Only a metal atom that is added, bare or in a complex, may bond to spectators, and not if one of its ligands is their like. Any other bond to one counts as another species, and so as another step. Whether such a layer would form, or last at a process's temperature, isn't tested here. Each reactant and product is at its lowest found, in a cell of its own with the whole layer. But O2* was sought by landing the free molecule, so a lower form may lie behind a barrier. A path may pass through such a form, and the values still count from the given one.", "the_layer_alone_in_rev-vdW-DF2": {"copies_by_their_bonds": {"C to 1 Ru (×2); C to 2 Ru; O to 2 Ru (×2)": 3}}, "search": "The learned potential PET-MAD began 18 scans and 40 guesses with the bonds half made, tried tops in 112 further arrangements of the spectators, and refined the lowest. DFT tried 4 of its lowest paths, and a lower one may exist. Moves between sites, of the spectators too, are taken to be faster than the step.", "known_errors": ["Against 15 barriers of small molecules on Ru, Rh, Ir and NiAl, derived from measurements (three are those of functionals that match molecular beams, one of them RPBE), the mean absolute error was 0.41 eV (46% of the mean size) in rev-vdW-DF2, 0.50 (55%) in r²SCAN+rVV10, 0.35 (39%) in optB88-vdW and 0.16 (18%) in RPBE. On average rev-vdW-DF2 put the 7 from the gas 0.56 eV (77%) too low, the 5 splittings on the surface 0.29 eV (31%) too low and the 3 recombinations 0.28 eV (22%) too high. In rev-vdW-DF2, 29 differences between them of over 0.2 eV (0.87 on average) were 58% off, and 86% had the right sign. So rev-vdW-DF2 missed our pass mark (0.2 eV and 25%, with differences under 50% off and 85% right in sign). RPBE met it. Trends between faces are barely tested. No measured case had a halogen, a precursor or a large ligand, or was on Mo or a silicide.", "That check is of clean faces. Among spectators only two values were checked, water's binding among O on Ru and CO's barrier to burning among O on Rh (with 0.44 of a layer, against the measured 0.5), and the mean absolute error was 0.18 eV (20% of the mean size) in rev-vdW-DF2, 0.33 (37%) in r²SCAN+rVV10, 0.18 (21%) in optB88-vdW and 0.27 (30%) in RPBE. These are too few for a pass.", "A lower arrangement may exist. A fragment that is no step's reactant has seldom had such a start.", "Of 161 random states and tops on covered faces, a search twice as long from another seed found one lower by over 0.1 eV for 29 (18%), by 1.12 eV at most, and only a higher one for 25. It found one for 1 of the 2 that had none.", "In 14 random cases with no spin in the narrower cells, VASP's r²SCAN+rVV10 gave the saddles' heights over their two ends within 0.008 eV of this program's on average (1.0% of their mean size), and 0.04 eV at worst."], "outcome": "On the lowest proposed path DFT found no saddle, and its start relaxed straight to the products. The top is no stationary point: DFT relaxed it with its reacting coordinates held where PET-MAD's path was highest, and with springs on any other bond within the adsorbate that was about to part.", "top_above_the_reactants_eV": {"covered": {"rev-vdW-DF2": 0.21, "r²SCAN+rVV10": 0.29, "optB88-vdW": 0.14, "RPBE": 0.04, "range": "0.25 eV, 147% of their mean size (0.15 eV without RPBE)"}}, "top_above_the_free_molecule_eV": {"covered": {"rev-vdW-DF2": -2.28, "r²SCAN+rVV10": -2.19, "optB88-vdW": -2.4, "RPBE": -1.38, "range": "1.02 eV, 49% of their mean size (0.21 eV without RPBE)", "signs": "agree"}}, "top_above_the_products_eV": {"covered": {"rev-vdW-DF2": 3.36, "r²SCAN+rVV10": 3.82, "optB88-vdW": 3.34, "RPBE": 3.14, "range": "0.68 eV, 20% of their mean size (0.48 eV without RPBE)"}}, "reaction_energy_eV": {"covered": {"rev-vdW-DF2": -3.15, "r²SCAN+rVV10": -3.53, "optB88-vdW": -3.2, "RPBE": -3.1, "range": "0.43 eV, 13% of their mean size (0.38 eV without RPBE)", "signs": "agree"}}, "rates": {"about": "By transition-state theory, at kT/h over the highest in free energy of the top and the two sides, with no tunnelling, diffusion or count of equivalent paths. Where two fragments meet, a constant is per site, and is to be multiplied by both coverages. The adsorbate's atoms vibrate harmonically on a rigid slab, with imaginary modes and those under 50 cm⁻¹ raised to that, which understates the entropy of what is loosely bound. They leave out the layer's own vibrations and the entropy of its arrangements.", "°C": [200, 300, 400], "forward": {"rev-vdW-DF2_zero_point_change_to_the_top_eV": -0.01, "rev-vdW-DF2_prefactor_over_the_top_at_300_°C_per_s": "4.7e+12", "log10_rate_constant_per_s": {"rev-vdW-DF2": [10.5, 10.9, 11.2], "r²SCAN+rVV10": [9.7, 10.2, 10.6], "optB88-vdW": [11.3, 11.6, 11.7], "RPBE": [12.4, 12.5, 12.5], "range": [2.7, 2.3, 1.9], "range_without_RPBE": [1.6, 1.4, 1.1]}}, "backward": {"rev-vdW-DF2_zero_point_change_to_the_top_eV": -0.04, "rev-vdW-DF2_prefactor_over_the_top_at_300_°C_per_s": "1.4e+13", "log10_rate_constant_per_s": {"rev-vdW-DF2": [-22.3, -16.0, -11.7], "r²SCAN+rVV10": [-27.2, -20.1, -15.1], "optB88-vdW": [-22.1, -15.9, -11.5], "RPBE": [-19.9, -14.1, -10.0], "range": [7.3, 6.0, 5.1], "range_without_RPBE": [5.1, 4.2, 3.6]}}, "from_the_gas": {"about": "Of an ideal gas that is trapped at every collision, and then either leaves or takes this step, on 15 sites a nm². It assumes a free way to where the path begins, which may be a ready hole in the layer, so the real chance may be orders of magnitude lower.", "collisions_per_site_and_s_at_10_Pa": [14000.0, 13000.0, 12000.0], "log10_chance_per_collision_if_the_way_in_is_free": {"rev-vdW-DF2": [0.0, 0.0, 0.0], "r²SCAN+rVV10": [0.0, 0.0, 0.0], "optB88-vdW": [0.0, 0.0, 0.0], "RPBE": [0.0, 0.0, 0.0], "range": [0.0, 0.0, 0.0], "range_without_RPBE": [0.0, 0.0, 0.0]}}}, "in_rev-vdW-DF2": {"apart": {"O2*": "O to 2 Ru; O to 1 Ru", "O*": "O to 3 Ru"}, "along_the_path": {"top": {"eV_against_the_top_on_the_structures_mesh": 0.0, "parting_O1–O2_Å": 1.49, "bonded": "O to 1 Ru; O to 2 Ru"}, "after": {"eV_against_the_top_on_the_structures_mesh": -2.92, "parting_O1–O2_Å": 2.98, "bonded": "O to 3 Ru (×2)"}}, "at_the_top": {"bonds_to_the_slab_Å": {"O1–Ru(s)": [1.96], "O2–Ru(s)": [2.08, 2.11]}, "own_bonds_Å": {"O1–O2": 1.49}, "bader_charge_e": -0.92, "bader_charges_e": {"O1": -0.43, "O2": -0.49}, "work_function_eV": {"the_layer_alone": 4.08, "with_it": 4.37}, "wavenumbers_cm-1": "148 209 286 300 447 545", "to_the_nearest_spectators_Å": ["O1–H(l) 2.94", "O2–O(l) 3.11", "O1–O(l) 3.15"], "structure_Å": "O1 0.00 0.00 1.78; O2 -0.14 -1.47 1.56; Ru(s) -0.09 0.71 -0.04; Ru(s) -1.41 -1.71 -0.08; Ru(s) 1.31 -1.74 0.05; H(l) 2.33 1.61 2.59; O(l) 2.91 -2.06 1.65; O(l) -3.06 0.75 1.92"}}, "notes": ["On the clean face's lowest proposed path DFT found no saddle, as it only falls towards the products, so there is no top to compare.", "Some of the clean face's values are from a cell of another width."], "doubts": ["The barrier to getting through the layer from the gas has no estimate here, and may be what limits this step.", "Some of these results are doubtful; see the notes after them."], "notes_on_the_results": {"doubts": ["In rev-vdW-DF2 4 of 5 starts of O2* didn't stay as they were. The lowest of those became 2 O*, 2.77 eV below the given state, which may be short-lived."]}, "run_times": ["a search for a fragment's layers with the learned potential PET-MAD (226 atoms): 8,138 s on 16 vCPUs (AMD EPYC).", "anneals by molecular dynamics, and relaxations with a learned potential, and not DFT (142 atoms): 126 s on one shared H100.", "relaxations with a learned potential, and not DFT (142 atoms): 2 s on one shared H100.", "rev-vdW-DF2 relaxation of a slab in our DFT code, 4 runs (142 atoms): 191 to 346 s each on 16 vCPUs (AMD EPYC, Intel Xeon).", "rev-vdW-DF2 single point on a slab in our DFT code, with a search for lower electronic states, 4 runs (142 to 144 atoms): 81 to 1,319 s each on 16 vCPUs (AMD EPYC, Intel Xeon).", "a search for a fragment's poses with the learned potential PET-MAD (102 atoms): 189 s on 16 vCPUs (AMD EPYC).", "a search for a step's saddles with the learned potential PET-MAD, 2 runs (102 to 144 atoms): 743 to 2,792 s each on 16 vCPUs (AMD EPYC).", "a search for a fragment's poses among spectators with the learned potential PET-MAD (144 atoms): 651 s on 16 vCPUs (AMD EPYC).", "rev-vdW-DF2 search for a saddle and its ends in our DFT code, with the learned potential PET-MAD choosing the steps (144 atoms): 4,367 s on 16 vCPUs (AMD EPYC).", "r²SCAN+rVV10 single point on a slab in our DFT code, with a search for lower electronic states, 2 runs (142 to 144 atoms): 331 to 417 s each on 16 vCPUs (AMD EPYC).", "optB88-vdW single point on a slab in our DFT code, with a search for lower electronic states, 2 runs (142 to 144 atoms): 112 to 172 s each on 16 vCPUs (AMD EPYC).", "RPBE single point on a slab in our DFT code, with a search for lower electronic states, 2 runs (142 to 144 atoms): 133 to 189 s each on 16 vCPUs (AMD EPYC).", "rev-vdW-DF2 force constants of an adsorbate by finite differences in our DFT code (144 atoms): 1,500 s on 16 vCPUs (Intel Xeon)."]}